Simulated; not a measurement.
{"formula": "Cs4CaMg3F12", "space_group": "R-3m", "property": "phonon spectrum", "method": {"name": "harmonic phonons by finite displacements in r²SCAN", "program": "The DFT code for the forces and phonopy 4.13 for the interpolation, with our own scripts for the force constants and sums", "known_error": "In our tests of r²SCAN on insulators without moments, the highest optical frequency at Γ, without any longitudinal shift, was typically 1.3% from the measured one (91 crystals) and the entropy at 298 K 1.2% (62), with nine in ten within about 6 and 4%, but one soft polar mode was 30% too low."}, "notes": ["The force constants are from frozen waves at 4 distinct wavevectors, on a superlattice that is at least 12 Å across.", "The LO–TO splitting is from Born charges and ε∞ found by perturbation theory with r²SCAN.", "The optical frequencies at Γ are without the shift of the longitudinal modes.", "The sums over the modes are given whether or not the crystal survives to each temperature, and leave out anharmonicity and thermal expansion.", "An instability between the calculated wavevectors could be missed, as could a weak one to a uniform strain.", "The Debye temperature is that of a Debye spectrum with the same mean frequency, and can lie far from the usual one, which rests on the sound waves.", "The dispersion's lines are in the reciprocal axes of the conventional cell, and run from Γ up to the wave that doubles the primitive cell. A point with * is interpolated, which is least sure for the lowest branches, and can make a real mode imaginary. At ζ = 0 the longitudinal modes have their shift for that direction.", "Wavevectors q are in the reciprocal axes of the conventional cell.", "The remaining notes are on the crystal's structure and ground state.", "The gap of a halide in r²SCAN is typically 25 to 35% too narrow, by our tests."], "values": {"has_imaginary_modes": false, "highest_frequency_cm-1": 550, "optical_frequencies_at_gamma_cm-1": [63, 63, 64, 65, 65, 69, 72, 79, 79, 90, 108, 110, 110, 112, 112, 124, 124, 134, 150, 160, 160, 168, 176, 176, 200, 207, 215, 215, 219, 219, 242, 248, 248, 259, 259, 275, 275, 279, 297, 297, 321, 321, 327, 327, 375, 381, 404, 404, 404, 413, 413, 435, 436, 440, 440, 495, 547], "highest_longitudinal_frequency_at_gamma_cm-1": 550, "frequencies_at_zone_boundary_cm-1": {"q = (0, 0, 3/2)": [36, 36, 40, 40, 59, 62, 66, 73, 75, 75, 76, 76, 108, 108, 112, 112, 113, 124, 124, 124, 136, 142, 154, 154, 159, 164, 199, 199, 205, 205, 211, 211, 229, 257, 257, 261, 261, 262, 262, 272, 284, 306, 306, 311, 311, 335, 335, 379, 401, 401, 403, 412, 414, 414, 434, 440, 440, 490, 497, 550], "q = (1/2, 0, 1/2)": [54, 56, 60, 60, 61, 65, 70, 72, 74, 77, 84, 86, 104, 108, 117, 118, 123, 127, 129, 137, 146, 154, 162, 164, 171, 175, 182, 184, 191, 197, 208, 218, 223, 234, 255, 261, 262, 264, 269, 280, 293, 306, 312, 328, 328, 337, 357, 361, 378, 401, 406, 414, 423, 426, 429, 440, 443, 459, 503, 534], "q = (0, 1/2, 1)": [54, 56, 60, 62, 62, 64, 70, 71, 72, 79, 80, 92, 95, 107, 113, 119, 123, 126, 136, 144, 146, 149, 158, 167, 169, 176, 179, 187, 195, 198, 202, 211, 230, 241, 248, 260, 261, 267, 275, 278, 293, 297, 318, 324, 326, 339, 351, 377, 388, 390, 402, 404, 412, 424, 437, 440, 454, 481, 483, 533]}, "dispersion_cm-1": {"(ζ, 0, 0)": {"ζ = 0": [0, 0, 0, 63, 64, 64, 65, 65, 69, 72, 79, 79, 90, 107, 110, 112, 112, 120, 124, 134, 138, 150, 160, 160, 168, 176, 176, 200, 207, 215, 219, 219, 242, 242, 248, 248, 259, 259, 275, 279, 285, 297, 297, 321, 322, 327, 327, 375, 381, 404, 404, 408, 413, 413, 435, 436, 440, 495, 518, 546], "ζ = 3/4*": [43, 44, 54, 57, 61, 67, 71, 72, 75, 75, 77, 78, 104, 107, 113, 117, 122, 123, 124, 134, 136, 147, 154, 161, 169, 171, 187, 191, 205, 207, 213, 214, 222, 241, 256, 258, 261, 263, 267, 274, 290, 306, 312, 313, 329, 336, 336, 378, 387, 401, 402, 406, 414, 427, 430, 440, 446, 480, 499, 540], "ζ = 3/2": [54, 56, 60, 62, 62, 64, 70, 71, 72, 79, 80, 92, 95, 107, 113, 119, 123, 126, 136, 144, 146, 149, 158, 167, 169, 176, 179, 187, 195, 198, 202, 211, 230, 241, 248, 260, 261, 267, 275, 278, 293, 297, 318, 324, 326, 339, 351, 377, 388, 390, 402, 404, 412, 424, 437, 440, 454, 481, 483, 533]}, "(ζ, ζ, 0)": {"ζ = 0": [0, 0, 0, 63, 64, 64, 65, 65, 69, 72, 79, 79, 90, 107, 110, 112, 112, 120, 124, 134, 138, 150, 160, 160, 168, 176, 176, 200, 207, 215, 219, 219, 242, 242, 248, 248, 259, 259, 275, 279, 285, 297, 297, 321, 322, 327, 327, 375, 381, 404, 404, 408, 413, 413, 435, 436, 440, 495, 518, 546], "ζ = 1/3*": [55, 57, 61, 63, 63, 68, 70, 72, 72, 78, 81, 88, 101, 115, 120, 123, 126, 126, 133, 140, 144, 145, 158, 164, 166, 174, 179, 200, 201, 203, 204, 204, 222, 231, 257, 259, 264, 266, 267, 284, 285, 311, 314, 325, 333, 342, 343, 375, 379, 399, 402, 406, 416, 426, 434, 451, 457, 463, 483, 532], "ζ = 1/2": [54, 56, 60, 62, 62, 64, 70, 71, 72, 79, 80, 92, 95, 107, 113, 119, 123, 126, 136, 144, 146, 149, 158, 167, 169, 176, 179, 187, 195, 198, 202, 211, 230, 241, 248, 260, 261, 267, 275, 278, 293, 297, 318, 324, 326, 339, 351, 377, 388, 390, 402, 404, 412, 424, 437, 440, 454, 481, 483, 533]}, "(0, 0, ζ)": {"ζ = 0": [0, 0, 0, 63, 63, 64, 65, 65, 71, 72, 79, 79, 107, 110, 110, 112, 112, 112, 124, 124, 134, 150, 160, 160, 168, 176, 176, 200, 208, 215, 215, 219, 219, 248, 248, 259, 259, 273, 275, 275, 279, 297, 297, 321, 321, 327, 327, 375, 404, 404, 404, 413, 413, 414, 435, 440, 440, 492, 495, 550], "ζ = 3/4*": [20, 20, 38, 53, 53, 63, 70, 71, 71, 73, 78, 78, 109, 109, 110, 113, 113, 118, 124, 124, 129, 154, 156, 156, 167, 173, 186, 186, 213, 213, 215, 215, 224, 251, 251, 260, 260, 270, 270, 272, 282, 301, 301, 316, 316, 332, 332, 377, 402, 402, 404, 413, 413, 413, 434, 440, 440, 491, 496, 550], "ζ = 3/2": [36, 36, 40, 40, 59, 62, 66, 73, 75, 75, 76, 76, 108, 108, 112, 112, 113, 124, 124, 124, 136, 142, 154, 154, 159, 164, 199, 199, 205, 205, 211, 211, 229, 257, 257, 261, 261, 262, 262, 272, 284, 306, 306, 311, 311, 335, 335, 379, 401, 401, 403, 412, 414, 414, 434, 440, 440, 490, 497, 550]}}, "density_of_states": {"bin_width_cm-1": 40, "percent_of_modes": [1, 17, 9, 12, 9, 8, 10, 6, 6, 4, 10, 4, 2, 2]}, "mean_frequency_cm-1": 230, "mean_frequency_by_element_cm-1": {"Cs": 72, "Ca": 234, "Mg": 348, "F": 253}, "debye_temperature_of_the_mean_frequency_K": 442, "widest_gap_cm-1": 14, "branch_groups": [{"branches": 59, "range_cm-1": [0, 518], "kinetic_energy_percent": {"F": 61, "Cs": 20, "Mg": 14}}, {"branches": 1, "range_cm-1": [532, 550], "kinetic_energy_percent": {"Mg": 77, "F": 23}}], "zero_point_energy_meV_per_atom": 42.8, "vibrational_free_energy_meV_per_atom": {"50 K": 42, "100 K": 39, "200 K": 23, "298 K": -3, "600 K": -122, "1000 K": -337}, "vibrational_entropy_J_per_K_mol_atoms": {"50 K": 3.3, "100 K": 9.6, "200 K": 20.8, "298 K": 29.1, "600 K": 45.3, "1000 K": 57.8}, "isochoric_heat_capacity_J_per_K_mol_atoms": {"50 K": 6.1, "100 K": 12.5, "200 K": 19.4, "298 K": 22.0, "600 K": 24.1, "1000 K": 24.6}, "isochoric_specific_heat_at_298_K_J_per_g_K": 0.504, "mean_on_site_force_constant_N_per_m": {"Cs": 45, "Ca": 147, "Mg": 198, "F": 86}, "rms_displacement_along_one_axis_at_298_K_Å": {"Cs": 0.117, "Ca": 0.086, "Mg": 0.091, "F": 0.117}, "rms_displacement_along_one_axis_at_0_K_Å": {"Cs": 0.044, "Ca": 0.047, "Mg": 0.051, "F": 0.067}, "rms_displacement_by_axis_at_298_K_Å": {"Cs": {"c": 0.125, "perpendicular to c": 0.112}, "Ca": {"c": 0.086, "perpendicular to c": 0.085}, "Mg": {"c": 0.083, "perpendicular to c": 0.094}, "F": {"c": 0.114, "perpendicular to c": 0.118}}}, "structure": {"cell": {"a": 6.236, "c": 29.892}, "sites": [["Cs", "6c", 0, 0, 0.1313], ["Cs", "6c", 0, 0, 0.2835], ["Ca", "3a", 0, 0, 0], ["Mg", "3b", 0, 0, 0.5], ["Mg", "6c", 0, 0, 0.409], ["F", "18h", 0.1383, 0.8617, 0.4565], ["F", "18h", 0.1573, 0.8427, 0.6246]], "relaxed_in": "r²SCAN", "starting_structure": "a measured one from the Crystallography Open Database"}, "ground_state": {"method": "r²SCAN", "program": "dft", "energy_above_hull_meV_per_atom": 0, "magnetic_order": "none"}, "notes_on_the_results": {"notes": ["The zone's boundary is listed only where a wave doubles the cell. The softest mode there has 60% of its kinetic energy on Cs and 27% on F, and moves the atoms mostly perpendicular to c."]}, "run_times": {"this_property": ["r²SCAN single point, 21 runs (20 atoms, 32 k-points): 15 to 29 s each on 4 vCPUs, summing to 8.0 min.", "r²SCAN single point, 46 runs (40 atoms, 16 k-points): 12 to 20 s each on 16 vCPUs (AMD EPYC), summing to 12 min.", "r²SCAN DFPT permittivity and Born charges with their ground state (20 atoms, 32 k-points, further k-points of its own for the field's response): 14 s on 16 vCPUs (AMD EPYC).", "phonopy, phonon spectrum and thermal properties from given force constants (20 atoms): 6 s on 4 vCPUs (AMD EPYC).", "phonopy, phonon density of states from given force constants (20 atoms): 4 s on 4 vCPUs (AMD EPYC).", "phonopy, phonon dispersion from given force constants (20 atoms): 2 s on 4 vCPUs (AMD EPYC).", "Together these used 3.8 vCPU-hours."]}}